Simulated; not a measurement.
{"material": "Pnma SrZrO₃(001) on monolayer WSe₂", "what": "A dielectric film's permittivity, and the inverse capacitance of its ideal interface, calculated in r²SCAN+rVV10", "check_against_measurements": "The interface capacitance from this method failed its check against measurements, so it is only an ideal, abrupt interface's and shouldn't be taken for a real device's. On six measured capacitors it did worse than guessing, being about 60 m²/F too low for two of amorphous Al₂O₃, for which sapphire stood in, and from 7 too low to 9 too high for the others. The permittivities were far better than guessing, but also missed the bars that were set beforehand: the static one through a few crystals with soft modes, and the electronic one narrowly.", "cell": {"method": "Both lattices are from r²SCAN+rVV10 in VASP, and the channel is strained to fit the film. This is the pair's smallest fit, whose faces needn't be those that would grow. The learned potential PET-MAD, with D3's dispersion, relaxed 32 placings and chose the endings and how the two lie, on a thicker channel that was then cut to one layer. r²SCAN+rVV10 in our DFT code then relaxed the stack to 0.01 eV/Å, within any symmetry that it nearly had, and with the channel's furthest plane of atoms held where that potential left it. The DFT runs have no spin. It wasn't searched for unstable modes, and nothing tests whether the two would react.", "film": {"bulk_lattice_lengths_A": [5.826, 8.203, 5.782], "atoms": 180, "thickness_between_outer_atoms_A": 24.9, "plane_at_the_interface_before_relaxing": "4 O"}, "channel": {"bulk_lattice_lengths_A": [3.299, 3.299, 13.083], "atoms": 30, "thickness_between_outer_atoms_A": 3.4, "plane_at_the_interface_before_relaxing": "10 Se", "strain_in_the_plane": "+1.9% and −0.5%"}, "shortest_distance_across": "3.08 Å, from the channel's Se to the film's O"}, "warnings": ["The film meets the channel with a bare cut of its crystal, whose atoms lack neighbours. A real, passivated face may lie further off, and each Å of vacuum adds 11.3 m²/F."], "definitions": "The permittivity is along the film's normal. For a film of thickness t, 1/C per area is t/(ε ε₀) plus this one interface's inverse capacitance, and a capacitor's other interface adds its own. t counts from where the film would begin if all its atoms had the density of its middle, and each Å by which that plane is moved into the film adds 11.29/ε m²/F. A negative value only means that the film acts thinner than t. The added oxide thickness is the same quantity in Å of SiO₂. The channel's quantum capacitance is left out, and is a further term in series, which can be far larger. Here t counts from 2.05 Å above the channel's highest atom. Our DFT code's own output counts t from the input's dielectric_boundary, midway between the two sides, so it prints another value.", "with_relaxed_ions": {"method": "r²SCAN+rVV10, on 6×3 k-points with 0.026 eV of Fermi–Dirac smearing. A charged sheet over the film draws in 3×10¹² electrons per cm², and the values come from a straight line through the potential's change in the film. The ions relax in its field, at 0 K, with the film free along its normal and in shear but clamped in its plane. Constant forces cancel those that the first relaxation left.", "program": "Our DFT code (PAW, 500 eV)", "known_error": "The permittivity was a median of 4% from measurements at room temperature, on 39 crystals, but four of the five measured above 30 came out 18 to 110% too high. The inverse capacitance failed its check, and in trials on about 40 stacks a thicker film, a tighter relaxation or an electrode's finer k-mesh moved it by up to 0.8 m²/F, but for one that then fell into another structure.", "warnings": ["Some of these results are doubtful; see the notes after them."], "errors_from_the_lines_bend_and_any_leak_alone": {"permittivity": 0.2, "inverse_capacitance_m2_per_F": 0.03}, "static_permittivity": 31.2, "inverse_interface_capacitance_m2_per_F": 5.8, "added_oxide_thickness_A": 2.0, "notes_on_the_results": {"warnings": ["So high a permittivity rests on a soft mode, and is very sensitive to the lattice and the temperature."]}}, "with_frozen_ions": {"method": "r²SCAN+rVV10, on 6×3 k-points with 0.026 eV of Fermi–Dirac smearing. A charged sheet over the film draws in 3×10¹² electrons per cm², and the values come from a straight line through the potential's change in the film. The ions are frozen.", "program": "Our DFT code (PAW, 500 eV)", "known_error": "The permittivity was 5% too high on average, against 36 measured crystals. This inverse capacitance wasn't compared with measurements. A k-mesh twice as fine moved it by up to 0.3 m²/F on ten electrodes. VASP repeated it within 0.5 on five of the six stacks that had a value in both codes.", "errors_from_the_lines_bend_and_any_leak_alone": {"permittivity": 0.0002, "inverse_capacitance_m2_per_F": 0.002}, "electronic_permittivity": 4.28, "inverse_interface_capacitance_m2_per_F": 8.5, "added_oxide_thickness_A": 2.9}, "bulk_crystal": {"method": "The dielectric response of the film's bulk crystal in r²SCAN+rVV10, along the film's normal, at 0 K and in a fixed cell", "program": "our DFT code", "known_error": "Against measurements, the electronic value was 5% too high on average (41 crystals). The static one was a median of 5% off (43), but up to 60% too high where a mode is soft, and over three times too high in rutile.", "pressure_at_this_lattice_GPa": -0.5, "static_permittivity": 31.2, "electronic_permittivity": 4.29}, "structure": {"about": "As relaxed above. The first 180 atoms are the film's.", "cell_in_the_plane_A": [[5.826, 0.0], [0.0, 16.406]], "symbols": "O O O Sr Zr Zr Sr O O O O O O Sr Zr Zr Sr O O O O O O Sr Zr Zr Sr O O O O O O Sr Zr Zr Sr O O O O O O Sr Zr Zr Sr O O O O O O Sr Zr Zr Sr O O O O O O Sr Zr Zr Sr O O O O O O Sr Zr Zr Sr O O O O O O Sr Zr Zr Sr O O O O O O Sr Zr Zr Sr O O O O O O Sr Zr Zr Sr O O O O O O Sr Zr Zr Sr O O O O O O Sr Zr Zr Sr O O O O O O Sr Zr Zr Sr O O O O O O Sr Zr Zr Sr O O O O O O Sr Zr Zr Sr O O O O O O Sr Zr Zr Sr O O O O O O Sr Zr Zr Sr O O O Se W Se Se W Se Se W Se Se W Se Se W Se Se W Se Se W Se Se W Se Se W Se Se W Se", "positions_A": "2.03 4.07 36.91; 2.03 0.06 36.91; 5.71 6.17 36.41; 3.20 2.06 36.04; 0.35 16.37 35.96; 0.35 4.16 35.96; 3.18 6.17 36.22; 5.77 2.06 35.95; 4.24 4.30 34.82; 4.24 8.04 34.82; 1.23 4.37 34.21; 1.23 7.96 34.21; 2.83 2.06 33.55; 5.74 6.17 33.10; 3.06 0.02 33.15; 3.06 4.10 33.15; 0.28 2.06 33.10; 3.14 6.17 32.75; 4.69 3.79 31.89; 4.69 0.34 31.89; 1.80 3.81 31.45; 1.80 0.32 31.45; 0.20 6.17 30.65; 3.21 2.06 30.27; 0.13 0.02 30.23; 0.13 4.11 30.23; 2.86 6.17 30.22; 5.83 2.06 29.81; 4.27 4.43 29.01; 4.27 7.90 29.01; 1.35 4.44 28.57; 1.35 7.89 28.57; 2.91 2.06 27.78; 5.76 6.17 27.39; 3.03 0.01 27.35; 3.03 4.11 27.35; 0.30 2.06 27.30; 3.14 6.17 26.92; 4.70 3.79 26.12; 4.70 0.34 26.12; 1.79 3.79 25.69; 1.79 0.34 25.69; 0.22 6.16 24.89; 3.21 2.06 24.50; 0.12 0.01 24.46; 0.12 4.11 24.46; 2.85 6.16 24.42; 5.83 2.06 24.03; 4.27 4.44 23.23; 4.27 7.89 23.23; 1.36 4.44 22.80; 1.36 7.89 22.81; 2.92 2.06 22.00; 5.76 6.16 21.62; 3.03 0.01 21.57; 3.03 4.11 21.57; 0.30 2.06 21.53; 3.14 6.17 21.14; 4.71 3.79 20.35; 4.71 0.34 20.35; 1.79 3.80 19.91; 1.79 0.33 19.91; 0.22 6.16 19.11; 3.20 2.06 18.70; 0.10 0.01 18.69; 0.10 4.12 18.69; 2.85 6.17 18.65; 5.86 2.06 18.27; 4.26 4.42 17.48; 4.26 7.91 17.48; 1.37 4.44 17.02; 1.37 7.89 17.04; 2.92 2.06 16.16; 5.78 6.18 15.82; 3.00 16.41 15.77; 3.00 4.13 15.77; 0.33 2.06 15.81; 3.22 6.17 15.37; 4.85 3.87 14.72; 4.85 0.25 14.72; 1.84 3.94 14.09; 1.84 0.18 14.09; 0.28 6.17 12.98; 2.88 2.06 12.68; 5.72 0.05 12.97; 5.72 4.07 12.97; 2.84 6.17 12.88; 0.34 2.06 12.56; 4.04 4.17 12.02; 4.00 8.17 12.04; 2.03 12.27 36.91; 2.03 8.26 36.91; 5.71 14.37 36.41; 3.20 10.27 36.04; 0.35 8.17 35.96; 0.35 12.37 35.96; 3.18 14.37 36.22; 5.77 10.27 35.95; 4.24 12.50 34.82; 4.24 16.24 34.82; 1.23 12.58 34.21; 1.23 16.16 34.21; 2.83 10.27 33.55; 5.74 14.37 33.10; 3.06 8.23 33.15; 3.06 12.31 33.15; 0.28 10.27 33.10; 3.14 14.37 32.75; 4.69 11.99 31.89; 4.69 8.54 31.89; 1.80 12.01 31.45; 1.80 8.52 31.45; 0.20 14.37 30.65; 3.21 10.27 30.27; 0.13 8.22 30.23; 0.13 12.31 30.23; 2.86 14.37 30.22; 5.83 10.27 29.81; 4.27 12.64 29.01; 4.27 16.10 29.01; 1.35 12.64 28.57; 1.35 16.10 28.57; 2.91 10.27 27.78; 5.76 14.37 27.39; 3.03 8.22 27.35; 3.03 12.32 27.35; 0.30 10.27 27.30; 3.14 14.37 26.92; 4.70 11.99 26.12; 4.70 8.54 26.12; 1.79 12.00 25.69; 1.79 8.54 25.69; 0.22 14.37 24.89; 3.21 10.27 24.50; 0.12 8.22 24.46; 0.12 12.32 24.46; 2.85 14.37 24.42; 5.83 10.27 24.03; 4.27 12.64 23.23; 4.27 16.10 23.23; 1.36 12.64 22.81; 1.36 16.10 22.80; 2.92 10.27 22.01; 5.76 14.37 21.62; 3.03 8.22 21.57; 3.03 12.32 21.57; 0.30 10.27 21.54; 3.14 14.37 21.14; 4.70 11.99 20.35; 4.70 8.54 20.35; 1.79 12.00 19.92; 1.79 8.54 19.92; 0.22 14.37 19.11; 3.20 10.27 18.70; 0.10 8.21 18.70; 0.10 12.32 18.70; 2.85 14.37 18.65; 5.85 10.27 18.27; 4.26 12.62 17.48; 4.26 16.12 17.48; 1.37 12.64 17.04; 1.37 16.10 17.02; 2.91 10.27 16.16; 5.78 14.36 15.82; 2.99 8.20 15.78; 2.99 12.33 15.78; 0.32 10.27 15.81; 3.22 14.37 15.37; 4.82 12.06 14.71; 4.82 8.48 14.71; 1.79 12.14 14.12; 1.79 8.39 14.12; 0.28 14.36 12.98; 2.86 10.27 12.76; 5.70 8.26 12.95; 5.70 12.27 12.95; 2.84 14.37 12.88; 0.33 10.27 12.53; 4.00 12.36 12.04; 4.04 16.37 12.02; 5.58 11.90 6.11; 4.60 13.55 7.75; 5.60 11.93 9.42; 5.56 15.17 6.04; 4.58 0.43 7.68; 5.57 15.23 9.37; 2.67 13.53 6.08; 1.67 15.20 7.69; 2.65 13.59 9.39; 5.54 2.06 6.00; 4.58 3.70 7.68; 5.55 2.06 9.33; 2.65 0.41 6.02; 1.65 2.06 7.65; 2.63 0.45 9.33; 5.56 5.37 6.04; 4.60 6.98 7.75; 5.57 5.31 9.37; 2.65 3.72 6.02; 1.67 5.34 7.69; 2.63 3.68 9.33; 5.58 8.63 6.11; 4.62 10.27 7.78; 5.60 8.60 9.42; 2.67 7.00 6.08; 1.69 8.62 7.76; 2.65 6.95 9.39; 2.68 10.27 6.12; 1.69 11.92 7.76; 2.67 10.27 9.41"}, "run_times": ["structure search with the learned potential PET-MAD and D3 (240 atoms): 554 s on 16 vCPUs (AMD EPYC).", "r²SCAN+rVV10 relaxation of the stack in our DFT code (210 atoms): 1,242 s on 32 vCPUs (AMD EPYC).", "r²SCAN+rVV10 gating of the stack with frozen ions in our DFT code (210 atoms): 677 s on 60 vCPUs (AMD EPYC).", "r²SCAN+rVV10 gating of the stack with relaxed ions in our DFT code (210 atoms): 3,439 s on 60 vCPUs (AMD EPYC).", "r²SCAN+rVV10 dielectric response of the bulk crystal in our DFT code (20 atoms): 129 s on 16 vCPUs (AMD EPYC)."]}